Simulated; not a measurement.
{"formula": "CuPd2F6", "space_group": "C2/c", "property": "Bader charges", "method": {"name": "r²SCAN+U+rVV10 (U = 3 eV on Cu), with Bader's analysis of the density", "program": "our DFT code", "known_error": "In our tests on over 100 crystals, our DFT code's and VASP's mean charges of an element differed by 0.01 e in the median, and by about 0.3 e at most, in perchlorates, where our DFT code's match a calculation with all the electrons."}, "notes": ["Sites are numbered by element in the order of the structure's list, and are given only where an element's atoms differ by 0.05 e or more.", "A Bader charge is not an oxidation state: in a salt it's usually smaller, and in an alloy it also counts how the atoms share the space.", "Our own script averages the atoms' charges, and gives any maximum of the density on a bond between two like atoms of a non-metal or metalloid to those atoms.", "The remaining notes are on the crystal's structure and ground state.", "In our tests on five chlorides and bromides, the gap in r²SCAN with a U was up to 1.5 eV too narrow. We have tested no fluoride, whose gap may be several eV too narrow.", "r²SCAN+U+rVV10 can choose the wrong magnetic order, or give one to a crystal that really has none.", "Where Cu is beyond divalent, the gap and the moments can be false: r²SCAN with a U gave both to LaCuO₃, whose films are paramagnetic metals (Wang et al., arXiv:2504.07369, 2025)."], "caution": "The crystal's structure or ground state is in some doubt; see the notes after the results.", "structure": {"cell": {"a": 10.283, "b": 8.503, "c": 5.849, "beta": 109.96}, "sites": [["Cu", "4e", 0, -0.0067, 0.25], ["Pd", "8f", 0.2349, 0.4147, 0.7541], ["F", "8f", 0.1176, 0.4965, 0.9373], ["F", "8f", 0.1244, 0.1621, 0.9341], ["F", "8f", 0.1307, 0.1518, 0.4067]], "relaxed_in": "r²SCAN+U+rVV10 (U = 3 eV on Cu)", "starting_structure": "a calculated one from the Alexandria database"}, "values": {"mean_charges_e": {"Cu": 1.29, "Pd": 1.18, "F": -0.61}, "charges_of_unlike_sites_e": {"F1": -0.55, "F2": -0.65, "F3": -0.63}, "mean_basin_volumes_Å3": {"Cu": 9.7, "Pd": 16.0, "F": 13.0}}, "ground_state": {"method": "r²SCAN+U+rVV10", "program": "our DFT code", "energy_above_hull_meV_per_atom": 173, "magnetic_order": "antiferromagnetic", "kind_of_order_is_decided_in_this_method": false}, "notes_on_the_results": {"notes": ["The remaining notes are on the crystal's structure and ground state.", "The crystal's relaxation moved far from the starting structure.", "The magnetic order is undecided, since the lowest states are too close to rank with confidence.", "The gap depends on the order: in r²SCAN+U+rVV10 and on the same k-points, another state, with a net moment of 1.0 μB per formula unit, has a gap that is 0.13 eV narrower."]}, "run_times": {"this_property": ["Our DFT code, r²SCAN+U+rVV10 single point with Bader charges (18 atoms, 175 k-points, spin-polarised): 87 s on 16 vCPUs (AMD EPYC)."]}}